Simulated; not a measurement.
{"formula": "Ba2PtAu3Sb4", "space_group": "P-4m2", "property": "electric field gradients and quadrupole couplings", "method": {"name": "r²SCAN+rVV10", "program": "dft", "known_error": "These runs use's own PAW data, which differ from the ground state's."}, "notes": ["The gradients are for atoms at rest. Vzz is the tensor's principal value of largest size. A coupling is the size of eQVzz/h, for the isotope's tabulated quadrupole moment Q (Stone, IAEA, INDC(NDS)-0833, 2021). A site's number counts its element's sites in the structure's order.", "Spin–orbit coupling is left out, which can move the gradients at and beside Pt, Au and Sb. In our tests it moved some heavy elements' by next to nothing, and Bi's in Bi₂Se₃ by over half.", "We haven't compared a gradient at Pt with measurement, so the known error doesn't cover it."], "caution": "Some of these results are doubtful; see the notes after them.", "values": {"sites": {"Ba": {"Vzz_1e21_V_per_m2": -1.14, "asymmetry": 0.51, "isotope": "137Ba", "quadrupole_coupling_size_MHz": 6.53, "highest_NQR_line_MHz": 3.4}, "Pt": {"Vzz_1e21_V_per_m2": -3.39, "asymmetry": 0.0}, "Au1": {"Vzz_1e21_V_per_m2": -4.29, "asymmetry": 0.0, "Vzz_axis": "along c", "isotope": "197Au", "quadrupole_coupling_size_MHz": 56.7, "highest_NQR_line_MHz": 28.4}, "Au2": {"Vzz_1e21_V_per_m2": -6.8, "asymmetry": 0.03, "Vzz_axis": "along c (towards a neighbouring Sb)", "isotope": "197Au", "quadrupole_coupling_size_MHz": 89.9, "highest_NQR_line_MHz": 45.0}, "Sb1": {"Vzz_1e21_V_per_m2": -23.6, "asymmetry": 0.0, "isotope": "121Sb", "quadrupole_coupling_size_MHz": 310, "highest_NQR_line_MHz": 92.9}, "Sb2": {"Vzz_1e21_V_per_m2": -22.4, "asymmetry": 0.0, "isotope": "121Sb", "quadrupole_coupling_size_MHz": 294, "highest_NQR_line_MHz": 88.3}, "Sb3": {"Vzz_1e21_V_per_m2": -2.92, "asymmetry": 0.17, "isotope": "121Sb", "quadrupole_coupling_size_MHz": 38.3, "highest_NQR_line_MHz": 11.4}}}, "structure": {"cell": {"a": 4.88, "c": 10.836}, "sites": [["Ba", "2g", 0, 0.5, 0.24], ["Pt", "1a", 0, 0, 0], ["Au", "1b", 0.5, 0.5, 0], ["Au", "2g", 0, 0.5, 0.6317], ["Sb", "1c", 0.5, 0.5, 0.5], ["Sb", "1d", 0, 0, 0.5], ["Sb", "2g", 0, 0.5, 0.8817]], "relaxed_in": "r²SCAN+rVV10", "starting_structure": "a calculated one from the Alexandria database"}, "ground_state": {"method": "r²SCAN+rVV10", "program": "dft", "energy_above_hull_meV_per_atom": 110, "magnetic_order": "none"}, "notes_on_the_results": {"notes": ["At Au2, a coarser mesh of k-points changes the gradient by 6%.", "By Löwdin's projections in the DFT code, Au1's d orbitals hold 9.67 electrons, and dxy + dx²−y² − (dxz + dyz)/2 − dz² is 0.00, with z along the axis of Vzz; Au2's d orbitals hold 9.63 electrons, and dxy + dx²−y² − (dxz + dyz)/2 − dz² is 0.00, with z along the axis of Vzz. These counts move charge from anions to cations, so they compare only between sites with like neighbours, and to about 0.03 electron. A positive imbalance makes Vzz more positive, but uneven p orbitals, which aren't counted, often outweigh it.", "The gradient at Pt is what is left of large parts that cancel.", "The gradient at Au1 and Au2 is less sure than the known error says. Those of linear gold(I) were 11 to 38% too small, and those of square-planar gold(III) up to 1.9 mm/s off, most of all where the measured one is near zero.", "At Ba, Pt, Sb1, Sb2 and Sb3, a coarser mesh of k-points may change the gradient by up to a quarter, or by 0.04 × 10²¹ V/m² where it is small."]}, "run_times": {"this_property": ["r²SCAN+rVV10 single point with electric field gradients (10 atoms, 1,568 k-points): 2.5 min on 4 vCPUs (Intel Xeon).", "r²SCAN+rVV10 single point with electric field gradients on a coarser k-mesh as a check (10 atoms, 726 k-points): 2.0 min on 4 vCPUs (Intel Xeon).", "r²SCAN+rVV10 single point (10 atoms, 384 k-points): 90 s on 4 vCPUs (Intel Xeon).", "Together these used 24 vCPU-minutes."]}}